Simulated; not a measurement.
{"formula": "LaNi2Ge2", "space_group": "I4/mmm", "property": "surface energy and work function", "of": {"face": "(1 0 3)", "termination": "Ni, with Ge at 0.41 Å beneath it as cut"}, "method": {"name": "r²SCAN on a slab", "program": "dft", "known_error": "In our r²SCAN tests, work functions were 0.2 eV too low on average and up to 0.7 (37 faces of 16 crystals), and five elements' mean surface energies within 21% of measurement; compounds' are untested."}, "notes": ["The slab has no spin, so any moment that Ni would take up at the face is left out.", "The surface stress is rough: in our test on one face of a metal, it went from 0.8 to 1.9 N/m with the mesh and the thickness.", "The cut breaks 18.0 La–Ni (3.24 Å), 12.0 La–Ge (3.25 Å), 6.0 Ni–Ge (2.37 Å) and 3.0 Ge–Ge (2.70 Å) bonds per nm², for the two new faces together.", "The slab is bare and stoichiometric. A learned potential (PET-OMat) chose its cut and starting positions, from which r²SCAN relaxed it. A reconstruction may have been missed, and no other thickness was tried."], "values": {"surface_energy_J_per_m2": 1.05, "work_function_eV": 3.81, "tensile_surface_stress_averaged_over_directions_N_per_m": -0.5, "outer_atoms_move_out_from_slab_middle_A": {"Ni": -0.51}}, "structure": {"cell": {"a": 4.18, "c": 9.919}, "sites": [["La", "2a", 0, 0, 0], ["Ni", "4d", 0, 0.5, 0.25], ["Ge", "4e", 0, 0, 0.3637]], "relaxed_in": "r²SCAN", "starting_structure": "a calculated one from the Materials Project", "slab": {"atoms": 30, "thickness_A": 15.6, "surface_cell": {"a": 4.18, "b": 8.26, "gamma": 104.7}}}, "ground_state": {"method": "r²SCAN", "program": "dft", "energy_above_hull_meV_per_atom": 0, "magnetic_order": "none"}, "run_times": {"this_property": ["The learned potential PET-OMat, first guess at the structure, which DFT may not use (5 atoms): 9 s on 4 vCPUs (Intel Xeon).", "The learned potential PET-OMat, screening and relaxations of candidate slabs, 3 runs (at most 112 atoms): from 46 s (1 face) to 3.3 min (12 faces) on 16 vCPUs, summing to 4.9 min.", "r²SCAN relaxation in a fixed cell, 5 runs (cell with vacuum): from 20 s (15 atoms, 81 k-points, 5 steps) to 1.8 min (40 atoms, 36 k-points, 8 steps) on 16 vCPUs (AMD EPYC), summing to 4.7 min.", "r²SCAN single point, 6 runs: from 29 s (10 atoms, 1,326 k-points) to 90 s (40 atoms, 78 k-points, cell with vacuum) on 16 vCPUs (AMD EPYC), summing to 5.4 min.", "r²SCAN single point, 4 runs: from 42 s (5 atoms, 2,366 k-points) to 72 s (5 atoms, 2,275 k-points) on 4 vCPUs (AMD EPYC), summing to 3.6 min.", "Together these used 4.2 vCPU-hours.", "These runs were for 5 cuts of its faces together."]}}